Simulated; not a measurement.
{"material": "amorphous SiO₂/largely crystalline HfO₂ with an oxide layer of 75% Ti and 25% Li", "family": "dipole layers between amorphous silica and largely crystalline hafnia", "design": {"dopant": "Li", "codopant": "Ti", "share": 75}, "added_cations_1e14_per_cm2": {"Li": 1.81, "Ti": 5.44}, "method": "Learned potentials made this structure. NEP89 quenched the two films, and PET-MAD relaxed them, and then, with every mass set to 25 u, melted the middle of the stack at 5000 K, held it at 3200 K for 4.5 ps, cooled it to 1400 K in 9 ps and then to 100 K, and relaxed it. r²SCAN at 500 eV (PAW, Γ point, dipole correction) then relaxed it for up to 12 steps, towards 0.12 eV/Å. Atoms tagged 0 stayed where the potentials put them, and those tagged 2 moved as one body. The undoped stacks' and crystalline oxides' values were calculated beforehand in the DFT code, with the same PAW files. A threshold shift is the vacuum step of a blank, which is the same stack with a layer of HfO₂, less this stack's.", "check_against_measurements": "This method missed its check: for six elements, differences between mean shifts were 0.32 V off, where 0.25 was allowed and predicting no change gives 0.44. That supports a large change's direction, and not its size. The other quantities are unchecked. No measured shift was compared for Li. Measured with Ti alone, in other stacks: about +0.25 V for 1 nm of its oxide (Maeng et al., Applied Physics Letters 96, 082905, 2010).", "limits": "There is no silicon channel, gate metal or fixed charge, and the layer was put at the interface by hand. The potentials have no explicit long-range electrostatics. PET-MAD's energies favour large dipoles more than r²SCAN's do, so it probably exaggerates differences between layers. The slab's free faces can set its gap. The melt's height is fixed by an assumed volume for each oxide, which the added thickness mostly repeats.", "note": "This is one small glass. Its step scatters from glass to glass by 0.6 to 1.2 V, depending on the layer, so only the mean of many is a prediction. A state's shares are as the DFT code divides it among the atoms, and another division would give other shares.", "zero_of_the_shifts": "The blank only adds HfO₂ to HfO₂, which should shift nothing, yet its vacuum step lies 0.26 ± 0.05 V from that of the stack with no layer, for an unknown cause. So the zero of these shifts is unsure by about that much, and those from the blank were mostly more negative than the measured ones.", "threshold_shift_of_all_cells_V": {"mean": -0.454, "standard_error": 0.077, "cells": 128, "mean_from_the_stack_with_no_layer": -0.189}, "r2SCAN": {"vacuum_step_hafnia_less_silica_eV": -1.469, "slab_gap_eV": 3.158, "highest_filled_state_shares": {"O": 0.95, "Si": 0.0, "Hf": 0.05, "Ti": 0.0, "Li": 0.0}, "lowest_empty_state_shares": {"O": 0.19, "Si": 0.0, "Hf": 0.04, "Ti": 0.76, "Li": 0.0}, "threshold_shift_V": 0.453, "largest_force_left_eV_per_angstrom": 1.51, "dopants": {"Li": {"effective_coordination_number": 3.62, "oxygen_bond_angstrom": 2.012, "share_of_its_oxygens_on_Si": 0.0, "share_of_its_oxygens_on_Hf": 0.88}, "Ti": {"effective_coordination_number": 4.35, "oxygen_bond_angstrom": 1.87, "share_of_its_oxygens_on_Si": 0.33, "share_of_its_oxygens_on_Hf": 0.75}}, "Si_O_Si_bridges": 43, "oxygens_on_one_Si": 10, "O_O_bonds": 0}, "structure_from_the_learned_potentials": {"cell_angstrom": [10.5, 10.5, 29.0], "elements": "O Si O O O Si Si Si Si O O Si O O O O Si O O O O O O Si O Si O O O O O Si O O O O Si O O Si O O Si O Si Si O O O Si Si Si Si O Si Si O Si O O O Si Si O O O O O O O O O O Hf O O O Hf Hf Hf O O O Hf O O O O Hf Hf Hf Hf O Hf Hf O O O O O Hf Hf O O O Hf Hf Hf O O O O O O O Hf O O O O O O O Hf O O Hf Hf Hf O O Hf O O O O Hf O O O O O O Hf O Ti O O Ti O Ti O O O Li O Ti Li O O Ti O O Ti O", "tags": "100111011111110000011000110101110111101010111000010100011101000001110001222211122121211111112122112221212221222211121112211212122111221122112212111111111111111111111", "positions_angstrom": [[4.417, 8.872, 12.152], [4.524, 10.298, 6.159], [1.972, 4.996, 6.705], [3.219, 10.447, 10.169], [1.64, 3.982, 10.792], [4.281, 3.274, 12.628], [3.104, 3.962, 7.276], [9.842, 6.434, 12.365], [5.772, 9.373, 11.364], [1.218, 8.669, 10.333], [8.274, 6.54, 12.713], [8.84, 0.892, 13.665], [3.414, 1.974, 13.035], [7.39, 3.931, 11.295], [4.598, 0.019, 7.797], [3.506, 0.895, 5.496], [0.924, 6.164, 7.171], [7.426, 4.479, 6.553], [9.435, 8.549, 8.869], [9.864, 2.689, 11.032], [5.671, 0.421, 11.849], [1.912, 10.171, 7.101], [0.801, 6.593, 8.74], [9.848, 1.529, 6.504], [9.515, 8.29, 15.947], [7.005, 6.845, 11.764], [3.828, 8.836, 5.935], [8.296, 2.33, 13.234], [4.62, 3.964, 6.608], [3.762, 4.638, 13.339], [3.347, 5.988, 11.178], [0.103, 7.712, 9.663], [3.237, 8.404, 8.454], [5.774, 2.959, 13.086], [5.652, 6.298, 12.452], [10.296, 4.892, 12.449], [1.735, 10.11, 10.797], [7.57, 10.186, 7.753], [7.496, 4.578, 14.124], [2.565, 8.672, 6.98], [9.526, 0.303, 12.319], [9.697, 3.078, 6.91], [7.263, 3.517, 12.896], [7.042, 8.469, 11.694], [4.044, 6.128, 12.692], [2.15, 1.126, 6.379], [9.974, 0.565, 7.817], [9.91, 5.659, 6.787], [6.497, 2.114, 7.14], [3.11, 4.556, 10.371], [7.138, 0.727, 6.569], [9.753, 1.089, 10.921], [8.919, 4.444, 7.258], [8.658, 4.427, 8.877], [4.135, 9.626, 9.082], [7.307, 4.651, 9.81], [5.491, 9.157, 9.784], [0.48, 3.556, 11.85], [6.092, 4.233, 8.755], [0.687, 0.692, 10.279], [2.488, 2.455, 7.275], [8.942, 10.105, 8.635], [6.124, 3.7, 7.211], [1.508, 7.546, 6.497], [8.492, 1.073, 5.724], [7.122, 6.212, 10.26], [8.61, 0.446, 9.98], [9.92, 6.918, 10.847], [3.309, 4.565, 8.741], [6.03, 0.002, 5.623], [0.724, 1.404, 5.647], [4.195, 3.515, 11.014], [3.658, 2.443, 21.686], [5.408, 3.56, 21.967], [0.161, 4.97, 21.485], [5.401, 4.931, 23.436], [0.126, 3.628, 17.935], [7.313, 10.225, 19.312], [8.946, 2.377, 17.934], [7.16, 0.977, 23.076], [7.158, 10.22, 21.495], [8.924, 8.909, 19.786], [1.906, 10.181, 23.448], [9.0, 7.615, 18.112], [7.155, 7.694, 21.678], [8.762, 6.24, 19.578], [1.818, 9.126, 19.791], [5.937, 1.082, 19.177], [1.954, 7.992, 18.114], [5.191, 2.215, 17.8], [0.02, 4.996, 19.384], [1.963, 2.473, 17.889], [3.646, 4.971, 21.485], [1.752, 1.218, 14.3], [8.911, 3.559, 21.97], [8.904, 4.933, 23.437], [8.967, 3.119, 15.99], [5.451, 3.826, 19.84], [8.913, 10.181, 23.447], [5.408, 10.182, 23.45], [5.405, 8.812, 21.977], [3.796, 4.96, 19.375], [3.655, 10.219, 21.493], [5.606, 8.842, 15.482], [0.16, 2.444, 21.688], [3.651, 6.222, 23.071], [1.908, 3.561, 21.974], [0.227, 0.027, 19.451], [0.159, 10.221, 21.489], [0.154, 7.695, 21.681], [5.412, 2.124, 23.496], [1.9, 7.374, 23.5], [8.881, 3.707, 19.744], [1.879, 2.429, 15.793], [5.468, 8.924, 19.819], [3.659, 0.974, 23.076], [3.685, 3.755, 17.765], [8.15, 0.315, 17.177], [3.118, 6.755, 19.047], [1.91, 2.123, 23.504], [5.406, 7.371, 23.498], [3.82, 8.58, 17.342], [0.234, 7.347, 13.37], [7.153, 6.224, 23.066], [8.9, 1.034, 19.537], [7.15, 4.97, 21.481], [7.196, 4.901, 19.182], [8.906, 8.812, 21.973], [0.16, 0.972, 23.077], [10.102, 0.88, 14.715], [5.62, 6.19, 18.755], [3.65, 8.569, 15.227], [7.162, 2.445, 21.683], [8.901, 7.374, 23.497], [7.082, 3.344, 17.835], [1.928, 4.125, 19.738], [1.904, 8.812, 21.974], [3.653, 7.694, 21.686], [1.426, 9.981, 15.614], [1.885, 7.466, 16.013], [1.904, 4.932, 23.447], [8.909, 2.124, 23.503], [8.045, 5.832, 17.21], [0.154, 6.226, 23.07], [10.144, 5.486, 15.317], [8.446, 4.752, 15.69], [0.387, 6.607, 18.209], [2.0, 10.336, 12.377], [10.292, 10.192, 16.27], [0.908, 2.727, 13.175], [3.946, 0.11, 12.594], [7.028, 8.595, 17.853], [3.496, 1.186, 17.923], [3.588, 10.395, 14.383], [0.615, 3.75, 14.966], [1.567, 1.426, 19.6], [6.76, 10.245, 15.896], [3.293, 0.391, 19.723], [5.758, 1.173, 16.18], [7.715, 10.473, 14.359], [0.272, 7.176, 15.176], [0.113, 9.131, 17.905], [0.152, 1.102, 17.489], [5.305, 7.959, 18.355], [3.539, 7.146, 13.84]]}, "structure_after_r2SCAN": {"cell_angstrom": [10.5, 10.5, 29.0], "elements": "O Si O O O Si Si Si Si O O Si O O O O Si O O O O O O Si O Si O O O O O Si O O O O Si O O Si O O Si O Si Si O O O Si Si Si Si O Si Si O Si O O O Si Si O O O O O O O O O O Hf O O O Hf Hf Hf O O O Hf O O O O Hf Hf Hf Hf O Hf Hf O O O O O Hf Hf O O O Hf Hf Hf O O O O O O O Hf O O O O O O O Hf O O Hf Hf Hf O O Hf O O O O Hf O O O O O O Hf O Ti O O Ti O Ti O O O Li O Ti Li O O Ti O O Ti O", "tags": "100111011111110000011000110101110111101010111000010100011101000001110001222211122121211111112122112221212221222211121112211212122111221122112212111111111111111111111", "positions_angstrom": [[4.418, 8.69, 12.039], [4.524, 10.298, 6.159], [1.972, 4.996, 6.705], [3.224, 10.398, 10.189], [1.629, 3.856, 10.759], [4.236, 3.099, 12.594], [3.104, 3.962, 7.276], [9.818, 6.262, 12.311], [5.794, 9.219, 11.308], [1.218, 8.567, 10.363], [8.269, 6.359, 12.756], [8.792, 0.574, 13.585], [3.392, 1.784, 13.016], [7.376, 3.74, 11.242], [4.598, 0.019, 7.797], [3.506, 0.895, 5.496], [0.924, 6.164, 7.171], [7.426, 4.479, 6.553], [9.435, 8.549, 8.869], [9.837, 2.564, 10.981], [5.71, 0.233, 11.884], [1.912, 10.171, 7.101], [0.801, 6.593, 8.74], [9.848, 1.529, 6.504], [9.466, 7.973, 15.756], [7.003, 6.697, 11.815], [3.828, 8.836, 5.935], [8.211, 2.003, 13.152], [4.62, 3.964, 6.608], [3.771, 4.47, 13.34], [3.346, 5.86, 11.21], [0.067, 7.673, 9.673], [3.237, 8.404, 8.454], [5.727, 2.731, 13.009], [5.66, 6.138, 12.509], [10.257, 4.727, 12.346], [1.754, 9.996, 10.815], [7.57, 10.186, 7.753], [7.455, 4.274, 14.041], [2.565, 8.672, 6.98], [9.57, 0.08, 12.252], [9.697, 3.078, 6.91], [7.228, 3.23, 12.8], [7.046, 8.313, 11.687], [4.052, 5.974, 12.713], [2.15, 1.126, 6.379], [9.974, 0.565, 7.817], [9.91, 5.659, 6.787], [6.497, 2.114, 7.14], [3.095, 4.457, 10.364], [7.138, 0.727, 6.569], [9.766, 0.969, 10.909], [8.919, 4.444, 7.258], [8.658, 4.427, 8.877], [4.135, 9.626, 9.082], [7.308, 4.563, 9.81], [5.515, 9.12, 9.724], [0.471, 3.395, 11.805], [6.092, 4.233, 8.755], [0.712, 0.585, 10.292], [2.488, 2.455, 7.275], [8.942, 10.105, 8.635], [6.124, 3.7, 7.211], [1.508, 7.546, 6.497], [8.492, 1.073, 5.724], [7.112, 6.089, 10.315], [8.583, 0.402, 9.981], [9.849, 6.858, 10.832], [3.309, 4.565, 8.741], [6.03, 0.002, 5.623], [0.724, 1.404, 5.647], [4.151, 3.375, 10.988], [3.727, 1.859, 21.47], [5.477, 2.976, 21.752], [0.23, 4.386, 21.27], [5.47, 4.347, 23.22], [0.265, 3.187, 17.731], [7.389, 9.744, 19.201], [9.046, 1.953, 17.795], [7.23, 0.393, 22.861], [7.228, 9.636, 21.279], [9.021, 8.41, 19.625], [1.976, 9.597, 23.233], [8.985, 7.135, 17.954], [7.224, 7.11, 21.462], [8.874, 5.755, 19.427], [1.845, 8.502, 19.626], [6.14, 0.647, 18.87], [1.788, 7.318, 18.02], [5.289, 1.889, 17.648], [0.273, 4.592, 19.147], [2.077, 1.936, 17.84], [3.715, 4.387, 21.27], [1.722, 0.984, 14.165], [8.98, 2.975, 21.754], [8.974, 4.35, 23.222], [9.034, 2.756, 15.86], [5.48, 3.338, 19.586], [8.982, 9.597, 23.231], [5.477, 9.598, 23.234], [5.474, 8.228, 21.762], [3.782, 4.495, 19.185], [3.724, 9.635, 21.278], [5.429, 8.582, 16.009], [0.229, 1.86, 21.472], [3.72, 5.638, 22.855], [1.978, 2.977, 21.758], [0.279, -0.522, 19.27], [0.229, 9.638, 21.274], [0.223, 7.112, 21.465], [5.481, 1.54, 23.281], [1.97, 6.79, 23.285], [8.971, 3.258, 19.505], [1.872, 2.039, 15.752], [5.523, 8.461, 19.515], [3.728, 0.39, 22.861], [3.724, 3.349, 17.578], [8.291, -0.024, 16.856], [2.062, 5.684, 19.149], [1.98, 1.54, 23.288], [5.475, 6.788, 23.283], [3.635, 7.819, 17.42], [0.261, 7.099, 13.334], [7.222, 5.64, 22.85], [8.983, 0.541, 19.347], [7.22, 4.386, 21.266], [7.266, 4.485, 19.004], [8.975, 8.228, 21.758], [0.229, 0.389, 22.862], [10.062, 0.531, 14.638], [5.397, 5.829, 18.56], [3.435, 8.343, 15.307], [7.231, 1.861, 21.467], [8.97, 6.79, 23.282], [7.187, 2.987, 17.619], [2.053, 3.284, 19.585], [1.973, 8.228, 21.758], [3.723, 7.111, 21.471], [1.483, 9.58, 15.404], [1.828, 7.049, 15.887], [1.974, 4.348, 23.232], [8.978, 1.54, 23.288], [7.854, 5.487, 17.116], [0.223, 5.642, 22.855], [9.966, 5.109, 15.177], [8.328, 4.353, 15.625], [0.17, 6.037, 17.654], [2.042, 10.129, 12.399], [10.29, 9.779, 16.101], [0.868, 2.477, 13.075], [4.013, -0.099, 12.628], [7.255, 8.244, 17.689], [3.68, 0.735, 17.732], [3.711, 10.143, 14.391], [0.372, 3.316, 15.487], [1.733, 0.727, 19.428], [6.798, 9.969, 15.811], [3.374, -0.338, 19.459], [5.922, 0.981, 15.962], [7.651, 10.09, 14.182], [0.19, 6.769, 15.107], [0.171, 8.622, 17.714], [0.22, 0.629, 17.37], [5.472, 7.627, 17.924], [3.573, 7.026, 13.851]]}, "run_times": ["melt and quench of 2 cells with the learned potential PET-MAD, 64 runs (165 atoms): 2,270 to 5,485 s each on 4 vCPUs (AMD EPYC, Intel Xeon).", "r²SCAN relaxation, 128 runs (165 atoms): 124 to 843 s each on 16 vCPUs (AMD EPYC, Intel Xeon).", "HSE06 single point, 4 runs (165 atoms): 485 to 1,230 s each on 16 vCPUs (AMD EPYC, Intel Xeon)."]}